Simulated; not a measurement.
{"material": "amorphous B₀.₉Y₀.₁O₁.₅ on InSb", "family": "amorphous insulators on silicon, germanium and other cubic channels", "design": {"channel": "InSb", "host": "B", "guest": "Y", "share": 0.1, "nitrogen": 0}, "what": "one periodic stack of amorphous B₀.₉Y₀.₁O₁.₅ and InSb(001), with two interfaces", "formula": "In48Y9B81O147Sb40", "method": "A stack is periodic, with two abrupt interfaces on InSb(001), and has no native oxide, interlayer, hydrogen or fixed charge. Both of the channel's faces end in In. The insulator has just enough extra anions to take the electrons of the faces' cut bonds. The insulator was melted and quenched between the faces by the learned potential PET-MAD, with every mass set to 25 u, under restraints that keep the channel whole, its back bonds free of anions, the anions apart and the film unpolarised. Then r²SCAN relaxed it for up to about eight steps at one k-point, with the channel's inner planes held, and lined up the two sides by the potentials at their atoms. The insulator's edges are medians over 6 cells of the glass alone, which PET-MAD quenched and r²SCAN relaxed. They are from PBE0 with 1/ε∞ of exact exchange, in one snapshot of PET-MAD's zero-point and 300 K vibrations. The channel's edges are HSE06's at r²SCAN's lattice, with the valence edge raised as spin–orbit coupling raises r²SCAN's. The code is our DFT code, but for the channel's lattice and spin–orbit shift and the glass's ε∞, which are VASP's.", "check_against_measurements": {"summary": "This method failed its check, against internal photoemission from one group on 12 channels and photoemission from seven groups on silicon. Between channels, a change in the insulator's conduction edge over the channel's valence edge was 0.68 eV off (root mean square), where 0.5 was allowed and predicting no change gives 0.70. A change of insulator was 0.69 eV off for electrons, against 0.64, and 0.87 for holes, against 0.92. Without silica, both were about twice as far off as predicting no change. Against internal photoemission, the conduction edges of insulators other than silica lay 0.5 eV too low on silicon, on average, and 0.5 eV too high on germanium. Barriers for holes were 0.7 eV too high on average, and Al₂O₃'s and HfO₂'s on silicon 0.9 to 2.3 eV too high. Nine of the alloy channels weren't compared, SiGe among them. The channel's gap, which the barrier for electrons subtracts, is unchecked, as are the density, the permittivity and the bonds.", "properties": {}}, "caveats": ["The potential feels no long-range field, and it sets where the ions near the interface end up, and so the interface's dipole. Melting eight pairs again in r²SCAN moved their mean barriers by up to 0.7 eV, and the standard errors leave that out.", "A stack has a gap if r²SCAN gives it over 0.3 eV at its one k-point. The others are averaged in, and the mean is unsound if they are the majority.", "By our own rule, a cell is partly crystallised if its cations' strongest Bragg peak is over half a perfect crystal's. Glassy ones have 0.15 to 0.4 of it, and some lie between.", "The hybrid's gaps of these glasses can miss those of real films by about 2 eV either way. Silica's is 9.9 eV against a measured 8.9 (Afanas'ev and Stesmans, 2000)."], "caution": "Some of these results are doubtful; see the notes after them.", "this_stack": {"electron_barrier_ev": 4.531, "hole_barrier_ev": 4.664, "r2scan_gap_at_one_k_point_ev": 1.128}, "mean_of_all_stacks": {"electron_barrier_ev": 4.911, "hole_barrier_ev": 4.281, "percent_with_a_gap": 100.0}, "partly_crystallised": false, "strongest_bragg_peak_of_the_cations": 0.093, "mean_atom_of_the_channel_faces": {"bonds_to_insulator_anions": 2.375, "bonds_to_insulator_cations": 0.062, "bonds_along_the_face": 0.0, "share_with_under_four_bonds": 0.0}, "largest_force_left_ev_angstrom": 0.579, "quench_ps": 14.4, "structure_from_learned_potential": {"lattice_angstrom": [[13.113, 0.0, 0.0], [0.0, 13.113, 0.0], [0.0, 0.0, 36.923]], "sites_fractional": [["In", 0.0526, 0.9828, 0.4513], ["In", 0.2224, 0.226, 0.436], ["In", 0.0074, 0.5116, 0.4374], ["In", 0.2291, 0.7529, 0.4506], ["In", 0.4637, 0.9796, 0.4435], ["In", 0.8066, 0.2856, 0.4347], ["In", 0.5029, 0.4923, 0.4383], ["In", 0.7091, 0.7317, 0.4472], ["Sb", 0.1213, 0.3739, 0.3944], ["Sb", 0.3724, 0.1213, 0.3962], ["Sb", 0.1313, 0.8674, 0.3947], ["Sb", 0.368, 0.6266, 0.4032], ["Sb", 0.6329, 0.3668, 0.3978], ["Sb", 0.8968, 0.113, 0.4037], ["Sb", 0.6186, 0.8802, 0.4015], ["Sb", 0.8674, 0.6376, 0.402], ["In", 0.9949, 0.2447, 0.3543], ["In", 0.2494, 0.9988, 0.3528], ["In", 0.9948, 0.749, 0.3545], ["In", 0.2544, 0.502, 0.3558], ["In", 0.5008, 0.2493, 0.3542], ["In", 0.7564, 0.0067, 0.3577], ["In", 0.496, 0.7452, 0.3571], ["In", 0.7526, 0.5036, 0.3559], ["Sb", 0.125, 0.125, 0.3108], ["Sb", 0.375, 0.375, 0.3108], ["Sb", 0.125, 0.625, 0.3108], ["Sb", 0.375, 0.875, 0.3108], ["Sb", 0.625, 0.125, 0.3108], ["Sb", 0.875, 0.375, 0.3108], ["Sb", 0.625, 0.625, 0.3108], ["Sb", 0.875, 0.875, 0.3108], ["In", 0.0, 0.0, 0.2664], ["In", 0.25, 0.25, 0.2664], ["In", 0.0, 0.5, 0.2664], ["In", 0.25, 0.75, 0.2664], ["In", 0.5, 0.0, 0.2664], ["In", 0.75, 0.25, 0.2664], ["In", 0.5, 0.5, 0.2664], ["In", 0.75, 0.75, 0.2664], ["Sb", 0.125, 0.375, 0.222], ["Sb", 0.375, 0.125, 0.222], ["Sb", 0.125, 0.875, 0.222], ["Sb", 0.375, 0.625, 0.222], ["Sb", 0.625, 0.375, 0.222], ["Sb", 0.875, 0.125, 0.222], ["Sb", 0.625, 0.875, 0.222], ["Sb", 0.875, 0.625, 0.222], ["In", 0.0, 0.25, 0.1776], ["In", 0.25, 0.0, 0.1776], ["In", 0.0, 0.75, 0.1776], ["In", 0.25, 0.5, 0.1776], ["In", 0.5, 0.25, 0.1776], ["In", 0.75, 0.0, 0.1776], ["In", 0.5, 0.75, 0.1776], ["In", 0.75, 0.5, 0.1776], ["Sb", 0.125, 0.125, 0.1332], ["Sb", 0.375, 0.375, 0.1332], ["Sb", 0.125, 0.625, 0.1332], ["Sb", 0.375, 0.875, 0.1332], ["Sb", 0.625, 0.125, 0.1332], ["Sb", 0.875, 0.375, 0.1332], ["Sb", 0.625, 0.625, 0.1332], ["Sb", 0.875, 0.875, 0.1332], ["In", 0.0017, 0.9949, 0.0873], ["In", 0.2547, 0.2463, 0.0895], ["In", 0.0043, 0.4941, 0.09], ["In", 0.2518, 0.7511, 0.0896], ["In", 0.496, 0.003, 0.0888], ["In", 0.7556, 0.245, 0.0884], ["In", 0.5075, 0.4921, 0.0887], ["In", 0.7584, 0.7432, 0.0891], ["Sb", 0.1319, 0.3721, 0.0466], ["Sb", 0.3645, 0.1163, 0.043], ["Sb", 0.1306, 0.8718, 0.0438], ["Sb", 0.3842, 0.6287, 0.0485], ["Sb", 0.632, 0.3673, 0.0456], ["Sb", 0.8845, 0.1253, 0.0403], ["Sb", 0.632, 0.8783, 0.0493], ["Sb", 0.8904, 0.6235, 0.0461], ["In", 0.0391, 0.2272, 0.9995], ["In", 0.238, 0.9992, 0.9949], ["In", 0.0314, 0.726, 0.9999], ["In", 0.2326, 0.5338, 0.009], ["In", 0.492, 0.2502, 0.0053], ["In", 0.7299, 0.0159, 0.002], ["In", 0.4947, 0.7708, 0.0074], ["In", 0.7752, 0.4847, 0.0067], ["O", 0.7597, 0.4011, 0.5767], ["B", 0.1357, 0.3526, 0.6447], ["O", 0.0697, 0.4787, 0.4881], ["O", 0.3574, 0.0614, 0.8957], ["O", 0.528, 0.9976, 0.7313], ["O", 0.5894, 0.5877, 0.8577], ["B", 0.1896, 0.0309, 0.6644], ["Y", 0.6059, 0.3204, 0.5955], ["O", 0.2391, 0.0425, 0.5777], ["O", 0.2467, 0.6101, 0.8823], ["B", 0.7046, 0.8894, 0.6694], ["B", 0.8753, 0.3482, 0.6661], ["O", 0.8241, 0.0627, 0.6072], ["B", 0.8037, 0.7153, 0.9078], ["B", 0.5446, 0.4528, 0.5194], ["O", 0.4078, 0.3635, 0.9823], ["O", 0.4973, 0.6948, 0.8965], ["O", 0.7077, 0.0826, 0.8289], ["O", 0.9912, 0.573, 0.6602], ["O", 0.7012, 0.6871, 0.5014], ["O", 0.0579, 0.7171, 0.8602], ["O", 0.8876, 0.5221, 0.5313], ["B", 0.6394, 0.6064, 0.4946], ["B", 0.2471, 0.6159, 0.5777], ["O", 0.0156, 0.3119, 0.9547], ["O", 0.4836, 0.8675, 0.4915], ["O", 0.6586, 0.7818, 0.7561], ["O", 0.2138, 0.1315, 0.6704], ["O", 0.9305, 0.966, 0.4857], ["O", 0.5324, 0.0402, 0.8775], ["B", 0.7272, 0.8958, 0.537], ["B", 0.5857, 0.1133, 0.6467], ["B", 0.5661, 0.6159, 0.8919], ["O", 0.2743, 0.467, 0.9597], ["O", 0.6097, 0.565, 0.9198], ["B", 0.6324, 0.1239, 0.8066], ["O", 0.895, 0.4003, 0.4538], ["O", 0.2018, 0.7337, 0.7048], ["O", 0.2206, 0.3027, 0.6544], ["B", 0.6966, 0.9253, 0.931], ["B", 0.4764, 0.7456, 0.9285], ["O", 0.126, 0.6153, 0.9767], ["O", 0.6085, 0.2221, 0.8013], ["O", 0.9619, 0.1964, 0.7187], ["O", 0.786, 0.2675, 0.4965], ["B", 0.3956, 0.3809, 0.7674], ["O", 0.4996, 0.4143, 0.4883], ["O", 0.3019, 0.73, 0.7609], ["O", 0.1398, 0.1224, 0.9719], ["B", 0.7608, 0.1467, 0.6094], ["O", 0.6545, 0.9007, 0.5099], ["B", 0.9449, 0.3865, 0.9539], ["O", 0.7858, 0.234, 0.5919], ["B", 0.2579, 0.6516, 0.8522], ["B", 0.7342, 0.7305, 0.7664], ["O", 0.9824, 0.5957, 0.8175], ["O", 0.1017, 0.0289, 0.9193], ["B", 0.1675, 0.1479, 0.7615], ["O", 0.4672, 0.2176, 0.5821], ["B", 0.5841, 0.9946, 0.7002], ["O", 0.2844, 0.2916, 0.9425], ["O", 0.3598, 0.9458, 0.7738], ["B", 0.2571, 0.2056, 0.6489], ["O", 0.3041, 0.736, 0.6514], ["Y", 0.6041, 0.9281, 0.8458], ["O", 0.3772, 0.7803, 0.708], ["O", 0.2114, 0.9839, 0.8688], ["B", 0.3884, 0.7552, 0.6715], ["O", 0.8958, 0.8704, 0.7686], ["Y", 0.4394, 0.2613, 0.5227], ["O", 0.7765, 0.8604, 0.8375], ["O", 0.2273, 0.9796, 0.6357], ["B", 0.136, 0.1192, 0.9336], ["O", 0.3173, 0.2908, 0.4765], ["O", 0.5199, 0.6545, 0.8035], ["Y", 0.4926, 0.7478, 0.7585], ["Y", 0.9706, 0.7218, 0.7659], ["O", 0.3118, 0.3273, 0.7774], ["B", 0.3449, 0.8641, 0.9553], ["O", 0.8987, 0.3343, 0.7839], ["B", 0.9905, 0.1077, 0.7347], ["O", 0.1355, 0.1184, 0.4684], ["O", 0.9204, 0.73, 0.6471], ["B", 0.2065, 0.7444, 0.6668], ["O", 0.8736, 0.7888, 0.9168], ["B", 0.1023, 0.1655, 0.5013], ["B", 0.3667, 0.0536, 0.5105], ["B", 0.4614, 0.0662, 0.9012], ["B", 0.2083, 0.3305, 0.783], ["B", 0.0316, 0.8173, 0.8636], ["O", 0.0698, 0.3145, 0.6181], ["O", 0.6941, 0.891, 0.5728], ["O", 0.9456, 0.6808, 0.7101], ["O", 0.6713, 0.5658, 0.9791], ["O", 0.1578, 0.7841, 0.5414], ["O", 0.0455, 0.8915, 0.7358], ["O", 0.0978, 0.935, 0.5931], ["B", 0.9638, 0.4669, 0.8907], ["O", 0.9664, 0.4666, 0.9284], ["B", 0.0234, 0.37, 0.5918], ["O", 0.7667, 0.8051, 0.6693], ["O", 0.8024, 0.5799, 0.5849], ["O", 0.1298, 0.711, 0.7816], ["O", 0.1293, 0.1147, 0.5332], ["B", 0.5392, 0.7556, 0.628], ["O", 0.9466, 0.4077, 0.6833], ["O", 0.9234, 0.0286, 0.7376], ["O", 0.8522, 0.1738, 0.807], ["B", 0.5731, 0.0818, 0.9555], ["B", 0.0149, 0.6253, 0.85], ["O", 0.0501, 0.251, 0.5015], ["O", 0.935, 0.3384, 0.575], ["O", 0.2922, 0.5213, 0.574], ["B", 0.2222, 0.0934, 0.547], ["B", 0.7424, 0.7633, 0.8484], ["O", 0.8657, 0.3916, 0.9767], ["B", 0.8624, 0.2312, 0.7171], ["O", 0.4739, 0.8715, 0.8139], ["B", 0.2601, 0.7565, 0.5383], ["O", 0.5, 0.1696, 0.7525], ["B", 0.0645, 0.562, 0.5814], ["O", 0.7891, 0.697, 0.8711], ["B", 0.9519, 0.9309, 0.748], ["O", 0.1489, 0.6181, 0.4606], ["O", 0.1469, 0.6243, 0.5895], ["O", 0.6176, 0.2216, 0.5251], ["O", 0.8282, 0.895, 0.5325], ["O", 0.1698, 0.3789, 0.9022], ["O", 0.8749, 0.0133, 0.8342], ["O", 0.8753, 0.8879, 0.6243], ["B", 0.015, 0.4757, 0.6688], ["O", 0.5213, 0.5396, 0.6489], ["B", 0.1669, 0.5313, 0.4839], ["B", 0.2268, 0.7101, 0.7867], ["O", 0.1249, 0.8569, 0.4829], ["B", 0.183, 0.9838, 0.6014], ["O", 0.1581, 0.1985, 0.9118], ["O", 0.2116, 0.5572, 0.5195], ["B", 0.2865, 0.7499, 0.7246], ["O", 0.6617, 0.1519, 0.6237], ["O", 0.9556, 0.8523, 0.8415], ["O", 0.1197, 0.9837, 0.6866], ["B", 0.3647, 0.87, 0.4937], ["O", 0.0811, 0.8757, 0.888], ["O", 0.3932, 0.4729, 0.7513], ["O", 0.1555, 0.4026, 0.8001], ["O", 0.4905, 0.6102, 0.7274], ["B", 0.3102, 0.0154, 0.8669], ["O", 0.9968, 0.8454, 0.53], ["B", 0.4641, 0.5129, 0.7264], ["Y", 0.9988, 0.4225, 0.8146], ["O", 0.6109, 0.5968, 0.4583], ["B", 0.5949, 0.8665, 0.5803], ["O", 0.2206, 0.935, 0.7369], ["B", 0.1343, 0.965, 0.8927], ["O", 0.85, 0.3698, 0.6313], ["B", 0.5299, 0.2458, 0.7765], ["O", 0.6002, 0.1373, 0.9852], ["O", 0.3593, 0.0014, 0.8348], ["O", 0.7838, 0.9076, 0.9536], ["B", 0.8097, 0.972, 0.6246], ["O", 0.6447, 0.7501, 0.8359], ["O", 0.1119, 0.4435, 0.6608], ["B", 0.5802, 0.5732, 0.622], ["O", 0.9293, 0.4011, 0.8674], ["B", 0.7019, 0.2438, 0.5113], ["O", 0.9333, 0.8308, 0.9766], ["O", 0.6732, 0.8848, 0.9001], ["B", 0.7378, 0.5005, 0.5876], ["B", 0.9521, 0.6602, 0.6755], ["B", 0.8861, 0.5709, 0.5618], ["B", 0.2758, 0.9942, 0.7599], ["B", 0.5231, 0.4424, 0.6657], ["O", 0.2986, 0.7014, 0.5667], ["O", 0.335, 0.9564, 0.5153], ["O", 0.3032, 0.3994, 0.5255], ["B", 0.2017, 0.2936, 0.9184], ["Y", 0.1502, 0.5267, 0.923], ["O", 0.728, 0.9678, 0.6469], ["O", 0.5266, 0.396, 0.5496], ["Y", 0.9484, 0.3807, 0.5098], ["O", 0.087, 0.0917, 0.7479], ["O", 0.3298, 0.1933, 0.6233], ["B", 0.3251, 0.3728, 0.961], ["O", 0.3833, 0.8721, 0.9901], ["O", 0.6052, 0.5392, 0.5208], ["O", 0.4965, 0.4398, 0.7012], ["B", 0.8709, 0.9095, 0.837], ["O", 0.4453, 0.0882, 0.4899], ["O", 0.4841, 0.7523, 0.6588], ["O", 0.6244, 0.9005, 0.6922], ["O", 0.339, 0.8792, 0.456], ["O", 0.2601, 0.9194, 0.948], ["O", 0.3116, 0.1297, 0.5291], ["B", 0.8131, 0.0907, 0.8225], ["O", 0.4903, 0.3386, 0.7764], ["B", 0.1263, 0.9437, 0.7204], ["O", 0.0212, 0.5561, 0.8796], ["O", 0.3883, 0.8038, 0.9285], ["B", 0.2693, 0.4919, 0.5392], ["O", 0.1251, 0.7604, 0.6471], ["B", 0.5313, 0.0722, 0.7569], ["O", 0.4881, 0.1006, 0.9362], ["O", 0.3177, 0.7762, 0.5081], ["O", 0.5411, 0.7367, 0.9567], ["O", 0.4871, 0.1171, 0.636], ["O", 0.5803, 0.0459, 0.7894], ["B", 0.397, 0.938, 0.8088], ["O", 0.8277, 0.2725, 0.6852], ["O", 0.8018, 0.2229, 0.747], ["O", 0.071, 0.4586, 0.5794], ["O", 0.5481, 0.3591, 0.6463], ["O", 0.5809, 0.6731, 0.6111], ["O", 0.8066, 0.6774, 0.7784], ["B", 0.8498, 0.2473, 0.7798], ["B", 0.4279, 0.1759, 0.6127], ["O", 0.153, 0.246, 0.7702], ["B", 0.8677, 0.8389, 0.9497], ["O", 0.2742, 0.6924, 0.8215], ["B", 0.0942, 0.832, 0.5163], ["B", 0.8519, 0.8068, 0.648], ["B", 0.8367, 0.3335, 0.5952], ["O", 0.7592, 0.663, 0.9351], ["O", 0.977, 0.618, 0.5765], ["O", 0.6439, 0.5048, 0.604], ["O", 0.2558, 0.094, 0.7681], ["O", 0.6401, 0.9992, 0.9508], ["O", 0.5647, 0.8501, 0.615], ["O", 0.2413, 0.4554, 0.467], ["B", 0.2843, 0.384, 0.4879], ["O", 0.6057, 0.0805, 0.681], ["B", 0.9188, 0.905, 0.514], ["B", 0.6769, 0.5995, 0.9451], ["Y", 0.0432, 0.7868, 0.5994], ["B", 0.5798, 0.6601, 0.8313], ["O", 0.5244, 0.861, 0.5532], ["B", 0.5539, 0.8763, 0.5181]]}, "structure_after_r2scan": {"lattice_angstrom": [[13.113, 0.0, 0.0], [0.0, 13.113, 0.0], [0.0, 0.0, 36.923]], "sites_fractional": [["In", 0.053, 0.9853, 0.4538], ["In", 0.2187, 0.2263, 0.4365], ["In", 0.004, 0.5085, 0.4365], ["In", 0.2312, 0.7558, 0.4511], ["In", 0.4645, 0.9773, 0.4469], ["In", 0.8034, 0.2841, 0.4363], ["In", 0.5052, 0.4927, 0.4373], ["In", 0.7128, 0.7289, 0.4462], ["Sb", 0.1204, 0.3736, 0.3942], ["Sb", 0.3701, 0.1183, 0.3985], ["Sb", 0.1304, 0.8699, 0.3963], ["Sb", 0.3684, 0.6274, 0.4042], ["Sb", 0.6324, 0.3636, 0.3978], ["Sb", 0.8955, 0.1121, 0.4053], ["Sb", 0.6185, 0.8804, 0.4035], ["Sb", 0.8671, 0.6368, 0.4014], ["In", 0.9932, 0.2428, 0.3545], ["In", 0.2492, 0.9985, 0.353], ["In", 0.996, 0.7503, 0.3547], ["In", 0.2555, 0.5031, 0.356], ["In", 0.4973, 0.2458, 0.3547], ["In", 0.7552, 0.0055, 0.3584], ["In", 0.4965, 0.7459, 0.3577], ["In", 0.7512, 0.5021, 0.3555], ["Sb", 0.125, 0.125, 0.3108], ["Sb", 0.375, 0.375, 0.3108], ["Sb", 0.125, 0.625, 0.3108], ["Sb", 0.375, 0.875, 0.3108], ["Sb", 0.625, 0.125, 0.3108], ["Sb", 0.875, 0.375, 0.3108], ["Sb", 0.625, 0.625, 0.3108], ["Sb", 0.875, 0.875, 0.3108], ["In", 0.0, 0.0, 0.2664], ["In", 0.25, 0.25, 0.2664], ["In", 0.0, 0.5, 0.2664], ["In", 0.25, 0.75, 0.2664], ["In", 0.5, 0.0, 0.2664], ["In", 0.75, 0.25, 0.2664], ["In", 0.5, 0.5, 0.2664], ["In", 0.75, 0.75, 0.2664], ["Sb", 0.125, 0.375, 0.222], ["Sb", 0.375, 0.125, 0.222], ["Sb", 0.125, 0.875, 0.222], ["Sb", 0.375, 0.625, 0.222], ["Sb", 0.625, 0.375, 0.222], ["Sb", 0.875, 0.125, 0.222], ["Sb", 0.625, 0.875, 0.222], ["Sb", 0.875, 0.625, 0.222], ["In", 0.0, 0.25, 0.1776], ["In", 0.25, 0.0, 0.1776], ["In", 0.0, 0.75, 0.1776], ["In", 0.25, 0.5, 0.1776], ["In", 0.5, 0.25, 0.1776], ["In", 0.75, 0.0, 0.1776], ["In", 0.5, 0.75, 0.1776], ["In", 0.75, 0.5, 0.1776], ["Sb", 0.125, 0.125, 0.1332], ["Sb", 0.375, 0.375, 0.1332], ["Sb", 0.125, 0.625, 0.1332], ["Sb", 0.375, 0.875, 0.1332], ["Sb", 0.625, 0.125, 0.1332], ["Sb", 0.875, 0.375, 0.1332], ["Sb", 0.625, 0.625, 0.1332], ["Sb", 0.875, 0.875, 0.1332], ["In", 0.996, 0.9984, 0.0865], ["In", 0.2543, 0.2474, 0.0899], ["In", 0.0011, 0.497, 0.0902], ["In", 0.2506, 0.7534, 0.0886], ["In", 0.4963, 0.0031, 0.0886], ["In", 0.7523, 0.2482, 0.0873], ["In", 0.5045, 0.4952, 0.0882], ["In", 0.7561, 0.7467, 0.0885], ["Sb", 0.1326, 0.3769, 0.0474], ["Sb", 0.363, 0.1184, 0.043], ["Sb", 0.122, 0.8719, 0.0429], ["Sb", 0.385, 0.6337, 0.0456], ["Sb", 0.6257, 0.3693, 0.0432], ["Sb", 0.8774, 0.1282, 0.0374], ["Sb", 0.6323, 0.8833, 0.0463], ["Sb", 0.8826, 0.6208, 0.0451], ["In", 0.0314, 0.2415, 1.0], ["In", 0.2259, 0.0092, 0.9972], ["In", 0.0209, 0.725, 0.9993], ["In", 0.2292, 0.5367, 0.0084], ["In", 0.4863, 0.25, 0.0029], ["In", 0.723, 0.0204, 0.997], ["In", 0.4906, 0.7809, 0.0044], ["In", 0.76, 0.493, 0.0031], ["O", 0.7415, 0.4196, 0.5758], ["B", 0.1099, 0.3693, 0.6461], ["O", 0.0641, 0.4861, 0.4882], ["O", 0.3448, 0.0605, 0.8889], ["O", 0.5014, 0.0166, 0.7329], ["O", 0.584, 0.6019, 0.8616], ["B", 0.189, 0.0454, 0.6699], ["Y", 0.5852, 0.3382, 0.5966], ["O", 0.2379, 0.0517, 0.5806], ["O", 0.2403, 0.6217, 0.8831], ["B", 0.7159, 0.9259, 0.6813], ["B", 0.8593, 0.3794, 0.665], ["O", 0.8059, 0.0919, 0.6111], ["B", 0.7927, 0.7215, 0.8999], ["B", 0.5352, 0.4608, 0.5191], ["O", 0.4051, 0.3654, 0.9799], ["O", 0.4969, 0.7313, 0.893], ["O", 0.7005, 0.0905, 0.8278], ["O", 0.9814, 0.605, 0.6618], ["O", 0.6995, 0.6893, 0.5009], ["O", 0.0493, 0.7467, 0.8626], ["O", 0.8758, 0.5313, 0.5305], ["B", 0.6371, 0.6093, 0.4942], ["B", 0.2327, 0.6112, 0.5802], ["O", 0.014, 0.3385, 0.9579], ["O", 0.4898, 0.8712, 0.4974], ["O", 0.6494, 0.7378, 0.7435], ["O", 0.2066, 0.1477, 0.6749], ["O", 0.9329, 0.9678, 0.489], ["O", 0.5166, 0.041, 0.8678], ["B", 0.734, 0.9028, 0.5424], ["B", 0.556, 0.1287, 0.6479], ["B", 0.5513, 0.641, 0.8933], ["O", 0.2694, 0.4693, 0.9592], ["O", 0.5713, 0.5905, 0.9248], ["B", 0.6189, 0.1317, 0.8085], ["O", 0.8915, 0.3994, 0.4549], ["O", 0.2069, 0.771, 0.7067], ["O", 0.1896, 0.3174, 0.659], ["B", 0.6947, 0.9298, 0.9251], ["B", 0.4778, 0.7842, 0.9252], ["O", 0.1216, 0.6179, 0.9766], ["O", 0.5899, 0.2297, 0.8057], ["O", 0.9491, 0.2229, 0.7165], ["O", 0.7763, 0.2702, 0.4982], ["B", 0.369, 0.3886, 0.7769], ["O", 0.4938, 0.4189, 0.4881], ["O", 0.2993, 0.7631, 0.7644], ["O", 0.1275, 0.1317, 0.9729], ["B", 0.735, 0.1684, 0.6137], ["O", 0.6613, 0.9028, 0.5153], ["B", 0.9366, 0.4053, 0.9533], ["O", 0.7545, 0.2613, 0.5992], ["B", 0.2546, 0.6599, 0.8528], ["B", 0.7304, 0.7099, 0.7586], ["O", 0.9751, 0.6265, 0.8194], ["O", 0.0832, 0.0394, 0.9204], ["B", 0.1484, 0.1829, 0.7659], ["O", 0.4443, 0.2363, 0.5834], ["B", 0.57, 0.0143, 0.7051], ["O", 0.2762, 0.294, 0.942], ["O", 0.3586, 0.0047, 0.7847], ["B", 0.2366, 0.2255, 0.6522], ["O", 0.3194, 0.7685, 0.6557], ["Y", 0.5975, 0.9273, 0.8403], ["O", 0.3818, 0.8156, 0.7136], ["O", 0.1875, 0.9882, 0.8689], ["B", 0.3994, 0.7858, 0.6779], ["O", 0.8745, 0.9005, 0.768], ["Y", 0.4303, 0.2688, 0.5232], ["O", 0.7662, 0.8651, 0.8256], ["O", 0.2218, 0.9969, 0.6399], ["B", 0.1226, 0.1276, 0.9349], ["O", 0.3123, 0.2959, 0.4762], ["O", 0.5202, 0.6345, 0.8026], ["Y", 0.487, 0.7358, 0.7599], ["Y", 0.9695, 0.7524, 0.7701], ["O", 0.2855, 0.3494, 0.7936], ["B", 0.3419, 0.8887, 0.9545], ["O", 0.8693, 0.3559, 0.7865], ["B", 0.98, 0.1367, 0.7337], ["O", 0.1295, 0.1248, 0.4707], ["O", 0.9281, 0.7697, 0.6517], ["B", 0.2187, 0.7708, 0.6685], ["O", 0.8653, 0.7865, 0.9129], ["B", 0.0988, 0.1724, 0.5038], ["B", 0.3664, 0.0557, 0.5127], ["B", 0.4494, 0.0637, 0.8936], ["B", 0.181, 0.358, 0.793], ["B", 0.0088, 0.8412, 0.8569], ["O", 0.0455, 0.3277, 0.6199], ["O", 0.7009, 0.9041, 0.5782], ["O", 0.9556, 0.7121, 0.7137], ["O", 0.6701, 0.5967, 0.9779], ["O", 0.1637, 0.7916, 0.5454], ["O", 0.038, 0.9213, 0.7443], ["O", 0.0975, 0.9438, 0.597], ["B", 0.951, 0.4987, 0.892], ["O", 0.9634, 0.4877, 0.929], ["B", 0.0, 0.3776, 0.5922], ["O", 0.781, 0.8438, 0.6795], ["O", 0.7827, 0.5983, 0.5816], ["O", 0.1281, 0.7381, 0.7848], ["O", 0.1275, 0.1208, 0.5355], ["B", 0.5498, 0.7761, 0.6366], ["O", 0.9239, 0.4427, 0.6837], ["O", 0.9154, 0.0548, 0.7359], ["O", 0.8373, 0.1841, 0.8019], ["B", 0.5656, 0.0839, 0.9483], ["B", 0.0092, 0.6531, 0.8521], ["O", 0.0468, 0.2583, 0.5048], ["O", 0.9124, 0.343, 0.5755], ["O", 0.2723, 0.5143, 0.5764], ["B", 0.2204, 0.0991, 0.549], ["B", 0.7393, 0.7682, 0.8389], ["O", 0.8463, 0.4034, 0.9701], ["B", 0.8494, 0.257, 0.7146], ["O", 0.469, 0.8711, 0.8045], ["B", 0.2644, 0.7571, 0.5438], ["O", 0.4681, 0.1793, 0.7609], ["B", 0.0458, 0.5671, 0.5808], ["O", 0.791, 0.7092, 0.8623], ["B", 0.94, 0.9603, 0.7498], ["O", 0.1473, 0.6251, 0.4615], ["O", 0.1307, 0.6249, 0.5897], ["O", 0.6087, 0.2334, 0.5289], ["O", 0.8351, 0.8998, 0.5377], ["O", 0.165, 0.3842, 0.9013], ["O", 0.8668, 0.0183, 0.8238], ["O", 0.8721, 0.9257, 0.6301], ["B", 0.9971, 0.5052, 0.6687], ["O", 0.5137, 0.5559, 0.6543], ["B", 0.1626, 0.5377, 0.4843], ["B", 0.2251, 0.7325, 0.7893], ["O", 0.1301, 0.8607, 0.486], ["B", 0.1809, 0.996, 0.6052], ["O", 0.1435, 0.2065, 0.9127], ["O", 0.2053, 0.5603, 0.5206], ["B", 0.2885, 0.7852, 0.7281], ["O", 0.633, 0.1625, 0.6246], ["O", 0.9456, 0.8514, 0.827], ["O", 0.1318, 0.9927, 0.6949], ["B", 0.3708, 0.8685, 0.4994], ["O", 0.0256, 0.9209, 0.8789], ["O", 0.3619, 0.4693, 0.7545], ["O", 0.126, 0.432, 0.8082], ["O", 0.4363, 0.6135, 0.727], ["B", 0.291, 0.9955, 0.8675], ["O", 0.0035, 0.8509, 0.5337], ["B", 0.4198, 0.5133, 0.7269], ["Y", 0.9665, 0.4535, 0.8153], ["O", 0.6129, 0.5966, 0.4575], ["B", 0.6028, 0.8769, 0.5861], ["O", 0.2119, 0.9652, 0.7516], ["B", 0.1024, 0.9849, 0.89], ["O", 0.8386, 0.4032, 0.6299], ["B", 0.5042, 0.2538, 0.7842], ["O", 0.5865, 0.1382, 0.9788], ["O", 0.338, 0.9319, 0.8429], ["O", 0.7758, 0.9057, 0.9495], ["B", 0.8049, 0.0066, 0.6322], ["O", 0.6403, 0.7488, 0.8282], ["O", 0.0891, 0.4652, 0.6587], ["B", 0.5756, 0.5894, 0.628], ["O", 0.9034, 0.4409, 0.8687], ["B", 0.6927, 0.2512, 0.5139], ["O", 0.9224, 0.8251, 0.9733], ["O", 0.6736, 0.892, 0.8934], ["B", 0.72, 0.5185, 0.5869], ["B", 0.9551, 0.6942, 0.6789], ["B", 0.87, 0.5833, 0.5604], ["B", 0.2668, 0.0357, 0.7704], ["B", 0.4958, 0.4555, 0.667], ["O", 0.2918, 0.6936, 0.5719], ["O", 0.337, 0.9585, 0.5187], ["O", 0.2922, 0.4, 0.5259], ["B", 0.1931, 0.299, 0.9183], ["Y", 0.1453, 0.5303, 0.9231], ["O", 0.7349, 0.0066, 0.6591], ["O", 0.5117, 0.4085, 0.5498], ["Y", 0.9436, 0.3896, 0.5108], ["O", 0.0757, 0.125, 0.7483], ["O", 0.3044, 0.2231, 0.6244], ["B", 0.3196, 0.375, 0.9599], ["O", 0.373, 0.8786, 0.9899], ["O", 0.598, 0.5455, 0.5205], ["O", 0.4512, 0.4453, 0.7003], ["B", 0.8611, 0.9141, 0.8191], ["O", 0.4441, 0.0905, 0.4918], ["O", 0.4978, 0.7772, 0.6683], ["O", 0.6346, 0.9311, 0.704], ["O", 0.3458, 0.8713, 0.4612], ["O", 0.2599, 0.9485, 0.9479], ["O", 0.3088, 0.1324, 0.5302], ["B", 0.8028, 0.0985, 0.8172], ["O", 0.4636, 0.3466, 0.7858], ["B", 0.1251, 0.9683, 0.7304], ["O", 0.015, 0.5829, 0.8812], ["O", 0.3888, 0.84, 0.9253], ["B", 0.2571, 0.4908, 0.5406], ["O", 0.1408, 0.7686, 0.6463], ["B", 0.5028, 0.0816, 0.7616], ["O", 0.4804, 0.0953, 0.9283], ["O", 0.3293, 0.777, 0.5162], ["O", 0.5451, 0.7797, 0.9526], ["O", 0.4571, 0.1378, 0.638], ["O", 0.5687, 0.0543, 0.7903], ["B", 0.3879, 0.9332, 0.8106], ["O", 0.8154, 0.2986, 0.6825], ["O", 0.7877, 0.248, 0.7439], ["O", 0.0475, 0.4634, 0.5773], ["O", 0.5209, 0.3744, 0.6467], ["O", 0.5876, 0.6908, 0.6203], ["O", 0.8094, 0.6828, 0.7753], ["B", 0.8302, 0.2663, 0.7782], ["B", 0.402, 0.1985, 0.6142], ["O", 0.1264, 0.2791, 0.7756], ["B", 0.8583, 0.8354, 0.946], ["O", 0.2742, 0.6966, 0.8216], ["B", 0.1008, 0.8375, 0.5195], ["B", 0.859, 0.8466, 0.6548], ["B", 0.8154, 0.3548, 0.596], ["O", 0.736, 0.6667, 0.9231], ["O", 0.9605, 0.6265, 0.577], ["O", 0.6307, 0.5206, 0.607], ["O", 0.2379, 0.1348, 0.775], ["O", 0.6427, 0.0103, 0.9432], ["O", 0.5735, 0.8681, 0.6214], ["O", 0.2363, 0.4613, 0.4674], ["B", 0.2771, 0.3883, 0.4879], ["O", 0.5761, 0.0925, 0.6814], ["B", 0.9239, 0.9093, 0.5182], ["B", 0.6584, 0.6186, 0.9429], ["Y", 0.0486, 0.7933, 0.6011], ["B", 0.5778, 0.6567, 0.8302], ["O", 0.5334, 0.8611, 0.5592], ["B", 0.5609, 0.8776, 0.5237]]}, "definitions": "The barrier for holes is the channel's valence edge less the insulator's, and that for electrons is the insulator's conduction edge less the channel's. By our own rule, the glass's valence edge passes over one filled level for every 20 anions, which in oxides usually puts it 0.2 to 0.7 eV under the highest, and with nitrogen can put it further. Its conduction edge passes over up to as many empty levels that are spread over fewer than ten atoms.", "notes_on_the_results": {"caveats": ["The channel has next to no gap in this calculation, and any that the real one has would lower the barrier for electrons."]}, "run_times": ["r²SCAN and HSE06 on the channel's crystal in our DFT code (8 atoms): 59 s on 16 vCPUs (AMD EPYC).", "melt, quench and vibrations of the glass with PET-MAD, 6 runs (125 atoms): 1,963 to 2,619 s each on 4 vCPUs (AMD EPYC).", "r²SCAN relaxation of the glass in our DFT code, 6 runs (125 atoms): 328 to 1,206 s each on 16 vCPUs (Intel Xeon).", "levels of the glass in our DFT code, once with HSE06 and twice with dielectric-dependent PBE0, 6 runs (125 atoms): 418 to 707 s each on 16 vCPUs (Intel Xeon).", "melt and quench of the insulator on the channel with PET-MAD, 10 runs (325 atoms): 1,484 to 2,326 s each on 16 vCPUs (AMD EPYC, Intel Xeon).", "r²SCAN relaxation of the stack in our DFT code, 10 runs (325 atoms): 506 to 1,696 s each on 16 vCPUs (AMD EPYC, Intel Xeon)."]}